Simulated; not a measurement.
{"formula": "NaMnAsO4", "space_group": "Pnma", "property": "orbital make-up of the electronic states", "method": {"name": "r²SCAN+U (U = 1.7 eV on Mn), with Löwdin's projections of the states", "program": "our DFT code", "known_error": "In our tests on eleven compounds of Cr to Ni, VASP's U, which acts on other orbitals than our DFT code's, gave the d states 1 to 9 points more of the valence edge, in one made the lowest empty state another band's, and moved the d states' centre up by up to 0.4 eV and the anion's p down by up to 0.6 in the five where those were compared, while another choice of orbitals often changes a share by 10 to 60% of itself."}, "notes": ["Our DFT code projects the states on free atoms' orbitals, made orthogonal by Löwdin's method, and our own script averages over energy, so counts and shares are approximate.", "A shell's centre is the mean energy of the middle 80% of its filled states, over all its element's atoms, and its marks are the means around their 10% and 90% points. Its count includes its share of the bonds, so a formally empty shell has one too.", "What a shell has below the lowest energy that is counted, as in the 2s bands of N, O and F, is left out, so its count can be short.", "Energies are from the valence-band top, and states are counted down to −12 eV, or −17 for As 4s. A shell may have gaps between its marks, so its centre is a mean and needn't be a level. Weight in a distant band can pull a mark far out, and the centre too.", "The U lowers the filled states of the shell that it acts on and raises the empty ones, so these figures depend on its size.", "The shares of the highest filled and the lowest empty state are means over any states that are degenerate with them. Those within 0.3 eV can differ, since a flatter band nearby can outweigh that state.", "The remaining notes are on the crystal's structure and ground state.", "In our tests on oxides of divalent Mn or Ni, the gap in r²SCAN with a U was mostly too narrow, by up to 1.8 eV.", "r²SCAN+U can choose the wrong magnetic order, or give one to a crystal that really has none."], "caution": "Some of these results are doubtful; see the notes after them.", "structure": {"cell": {"a": 10.846, "b": 6.384, "c": 5.165}, "sites": [["Na", "4a", 0, 0, 0], ["Mn", "4c", 0.2189, 0.25, 0.4929], ["As", "4c", 0.3963, 0.25, 0.9417], ["O", "4c", 0.0429, 0.25, 0.6718], ["O", "4c", 0.3902, 0.25, 0.2662], ["O", "8d", 0.1763, 0.5439, 0.2963]], "relaxed_in": "r²SCAN+U (U = 1.7 eV on Mn)", "starting_structure": "a measured one from the Crystallography Open Database"}, "values": {"filled_shells": {"Mn 3d": {"electrons_per_atom": 5.2, "centre_eV": -2.14, "lower_mark_eV": -4.5, "upper_mark_eV": -0.3}, "As 4s": {"electrons_per_atom": 0.5, "centre_eV": -9.34, "lower_mark_eV": -9.5, "upper_mark_eV": -8.7}, "As 4p": {"electrons_per_atom": 1.2, "centre_eV": -5.8, "lower_mark_eV": -6.4, "upper_mark_eV": -3.9}, "O 2p": {"electrons_per_atom": 5.1, "centre_eV": -3.57, "lower_mark_eV": -6.6, "upper_mark_eV": -1.6}}, "shares_within_0.3_eV_of_the_valence_band_top_percent": {"Mn 3d": 55, "O 2p": 40, "As 4p": 1, "the rest": 4}, "shares_within_0.3_eV_of_the_conduction_band_bottom_percent": {"O 2p": 14, "As 4s": 11, "Mn 3d": 1, "the rest": 74}, "shares_of_the_highest_filled_state_percent": {"Mn 3d": 53, "O 2p": 42, "As 4s": 1, "the rest": 5}, "shares_of_the_lowest_empty_state_percent": {"O 2p": 11, "As 4s": 10, "Mn 3d": 1, "the rest": 78}}, "ground_state": {"method": "r²SCAN+U", "program": "our DFT code", "energy_above_hull_meV_per_atom": 0, "magnetic_order": "antiferromagnetic"}, "notes_on_the_results": {"notes": ["The rest of the states lies in shells that aren't named, such as most elements' outer s, or in no orbital, as between the atoms. At the conduction-band bottom it is so large that the named shells are a poor description. Most metals' empty p shells aren't projected on, so their neighbours' counts and shares take in part of that weight."]}, "run_times": {"this_property": ["Our DFT code, r²SCAN+U single point with density of states (28 atoms, 60 k-points, 495-point k-mesh for the density of states, spin-polarised): 2.4 min on 16 vCPUs (AMD EPYC)."]}}